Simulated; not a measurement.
{"formula": "NaLiTeS3", "space_group": "P2_1/m", "property": "electric field gradients and quadrupole couplings", "method": {"name": "r²SCAN", "program": "dft", "known_error": "In our tests on 74 crystals, 83 quadrupole couplings of various elements lay typically 10% from the measured ones, and within 25% four times in five, though small ones can be far off."}, "notes": ["The gradients are for atoms at rest. Vzz is the tensor's principal value of largest size. A coupling is the size of eQVzz/h, for the isotope's tabulated quadrupole moment Q (Stone, IAEA, INDC(NDS)-0833, 2021). A site's number counts its element's sites in the structure's order.", "Spin–orbit coupling is left out, which can move the gradients at and beside Te. In our tests it moved some heavy elements' by next to nothing, and Bi's in Bi₂Se₃ by over half."], "caution": "The crystal's structure or ground state is in some doubt; see the notes after the results.", "values": {"sites": {"Na": {"Vzz_1e21_V_per_m2": -0.33, "asymmetry": 0.03, "Vzz_axis": "at 54° to its shortest bond (to S)", "isotope": "23Na", "quadrupole_coupling_size_MHz": 0.832, "highest_NQR_line_MHz": 0.416}, "Li": {"Vzz_1e21_V_per_m2": 0.067, "asymmetry": 0.46, "isotope": "7Li", "quadrupole_coupling_size_MHz": 0.065, "highest_NQR_line_MHz": 0.034}, "Te": {"Vzz_1e21_V_per_m2": -3.24, "asymmetry": 0.39}, "S1": {"Vzz_1e21_V_per_m2": 16.5, "asymmetry": 0.09, "isotope": "33S", "quadrupole_coupling_size_MHz": 27.7, "highest_NQR_line_MHz": 13.9}, "S2": {"Vzz_1e21_V_per_m2": -13.6, "asymmetry": 0.33, "isotope": "33S", "quadrupole_coupling_size_MHz": 22.8, "highest_NQR_line_MHz": 11.6}, "S3": {"Vzz_1e21_V_per_m2": -4.26, "asymmetry": 0.11, "isotope": "33S", "quadrupole_coupling_size_MHz": 7.14, "highest_NQR_line_MHz": 3.58}}}, "structure": {"cell": {"a": 7.08, "b": 3.885, "c": 9.983, "beta": 101.72}, "sites": [["Na", "2e", 0.1315, 0.25, 0.1717], ["Li", "2e", 0.8576, 0.25, 0.4337], ["Te", "2e", 0.3639, 0.25, 0.8243], ["S", "2e", 0.0329, 0.25, 0.6774], ["S", "2e", 0.5222, 0.25, 0.3208], ["S", "2e", 0.7412, 0.25, 0.0103]], "relaxed_in": "r²SCAN", "starting_structure": "a calculated one from the Alexandria database"}, "ground_state": {"method": "r²SCAN", "program": "dft", "energy_above_hull_meV_per_atom": 73, "magnetic_order": "none"}, "notes_on_the_results": {"notes": ["The remaining notes are on the crystal's structure and ground state.", "Without spin–orbit coupling, a narrow gap in r²SCAN of a compound of Sb, Te, Hg or Tl can be too wide as well as too narrow."]}, "run_times": {"this_property": ["r²SCAN single point with electric field gradients (12 atoms, 144 k-points): 24 s on 4 vCPUs (Intel Xeon)."]}}